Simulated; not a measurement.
{"material": "amorphous Ta₂O₅ on Ge", "family": "amorphous insulators on silicon, germanium and other cubic channels", "design": {"channel": "Ge", "host": "Ta", "guest": "Ta", "share": 0.5, "nitrogen": 0}, "what": "one periodic stack of amorphous Ta₂O₅ and Ge(001), with two interfaces", "formula": "Ta34Ge88O101", "method": "A stack is periodic, with two abrupt interfaces on Ge(001), and has no native oxide, interlayer, hydrogen or fixed charge. The insulator has just enough extra anions to take the electrons of the faces' cut bonds. The insulator was melted and quenched between the faces by the learned potential PET-MAD, with every mass set to 25 u, under restraints that keep the channel whole, its back bonds free of anions, the anions apart and the film unpolarised. Then r²SCAN relaxed it for up to about eight steps at one k-point, with the channel's inner planes held, and lined up the two sides by the potentials at their atoms. The insulator's edges are medians over 6 cells of the glass alone, which PET-MAD quenched and r²SCAN relaxed. They are from PBE0 with 1/ε∞ of exact exchange, in one snapshot of PET-MAD's zero-point and 300 K vibrations. The channel's edges are HSE06's at r²SCAN's lattice, with the valence edge raised as spin–orbit coupling raises r²SCAN's. The code is our DFT code, but for the channel's lattice and spin–orbit shift and the glass's ε∞, which are VASP's.", "check_against_measurements": {"summary": "This method failed its check, against internal photoemission from one group on 12 channels and photoemission from seven groups on silicon. Between channels, a change in the insulator's conduction edge over the channel's valence edge was 0.68 eV off (root mean square), where 0.5 was allowed and predicting no change gives 0.70. A change of insulator was 0.69 eV off for electrons, against 0.64, and 0.87 for holes, against 0.92. Without silica, both were about twice as far off as predicting no change. Against internal photoemission, the conduction edges of insulators other than silica lay 0.5 eV too low on silicon, on average, and 0.5 eV too high on germanium. Barriers for holes were 0.7 eV too high on average, and Al₂O₃'s and HfO₂'s on silicon 0.9 to 2.3 eV too high. Nine of the alloy channels weren't compared, SiGe among them. The channel's gap, which the barrier for electrons subtracts, is unchecked, as are the density, the permittivity and the bonds.", "properties": {}}, "caveats": ["The potential feels no long-range field, and it sets where the ions near the interface end up, and so the interface's dipole. Melting eight pairs again in r²SCAN moved their mean barriers by up to 0.7 eV, and the standard errors leave that out.", "A stack has a gap if r²SCAN gives it over 0.3 eV at its one k-point. The others are averaged in, and the mean is unsound if they are the majority.", "By our own rule, a cell is partly crystallised if its cations' strongest Bragg peak is over half a perfect crystal's. Glassy ones have 0.15 to 0.4 of it, and some lie between.", "The hybrid's gaps of these glasses can miss those of real films by about 2 eV either way. Silica's is 9.9 eV against a measured 8.9 (Afanas'ev and Stesmans, 2000)."], "this_stack": {"electron_barrier_ev": 1.591, "hole_barrier_ev": 3.47, "r2scan_gap_at_one_k_point_ev": 0.945}, "mean_of_all_stacks": {"electron_barrier_ev": 1.592, "hole_barrier_ev": 3.469, "percent_with_a_gap": 100.0}, "partly_crystallised": false, "strongest_bragg_peak_of_the_cations": 0.244, "mean_atom_of_the_channel_faces": {"bonds_to_insulator_anions": 2.125, "bonds_to_insulator_cations": 0.0, "bonds_along_the_face": 0.0, "share_with_under_four_bonds": 0.0}, "largest_force_left_ev_angstrom": 0.122, "quench_ps": 14.1, "structure_from_learned_potential": {"lattice_angstrom": [[11.361, 0.0, 0.0], [0.0, 11.361, 0.0], [0.0, 0.0, 32.974]], "sites_fractional": [["Ge", 0.0065, 0.9742, 0.4344], ["Ge", 0.2711, 0.2626, 0.4298], ["Ge", 0.966, 0.4987, 0.4286], ["Ge", 0.2702, 0.7708, 0.4233], ["Ge", 0.4741, 0.9815, 0.421], ["Ge", 0.7736, 0.2735, 0.4331], ["Ge", 0.4761, 0.4744, 0.4294], ["Ge", 0.7627, 0.8235, 0.4417], ["Ge", 0.1207, 0.3791, 0.3921], ["Ge", 0.3713, 0.1304, 0.383], ["Ge", 0.1284, 0.8776, 0.3832], ["Ge", 0.3754, 0.6189, 0.3863], ["Ge", 0.6299, 0.3762, 0.3884], ["Ge", 0.8858, 0.1236, 0.3933], ["Ge", 0.6306, 0.8781, 0.3857], ["Ge", 0.8516, 0.6458, 0.3892], ["Ge", 0.003, 0.2499, 0.3472], ["Ge", 0.2497, 0.0036, 0.3421], ["Ge", 0.9973, 0.7453, 0.3451], ["Ge", 0.2447, 0.4974, 0.3454], ["Ge", 0.5055, 0.2521, 0.3445], ["Ge", 0.7561, 0.0069, 0.3458], ["Ge", 0.5037, 0.7461, 0.3451], ["Ge", 0.7524, 0.5037, 0.3449], ["Ge", 0.125, 0.125, 0.3015], ["Ge", 0.375, 0.375, 0.3015], ["Ge", 0.125, 0.625, 0.3015], ["Ge", 0.375, 0.875, 0.3015], ["Ge", 0.625, 0.125, 0.3015], ["Ge", 0.875, 0.375, 0.3015], ["Ge", 0.625, 0.625, 0.3015], ["Ge", 0.875, 0.875, 0.3015], ["Ge", 0.0, 0.0, 0.2584], ["Ge", 0.25, 0.25, 0.2584], ["Ge", 0.0, 0.5, 0.2584], ["Ge", 0.25, 0.75, 0.2584], ["Ge", 0.5, 0.0, 0.2584], ["Ge", 0.75, 0.25, 0.2584], ["Ge", 0.5, 0.5, 0.2584], ["Ge", 0.75, 0.75, 0.2584], ["Ge", 0.125, 0.375, 0.2153], ["Ge", 0.375, 0.125, 0.2153], ["Ge", 0.125, 0.875, 0.2153], ["Ge", 0.375, 0.625, 0.2153], ["Ge", 0.625, 0.375, 0.2153], ["Ge", 0.875, 0.125, 0.2153], ["Ge", 0.625, 0.875, 0.2153], ["Ge", 0.875, 0.625, 0.2153], ["Ge", 0.0, 0.25, 0.1723], ["Ge", 0.25, 0.0, 0.1723], ["Ge", 0.0, 0.75, 0.1723], ["Ge", 0.25, 0.5, 0.1723], ["Ge", 0.5, 0.25, 0.1723], ["Ge", 0.75, 0.0, 0.1723], ["Ge", 0.5, 0.75, 0.1723], ["Ge", 0.75, 0.5, 0.1723], ["Ge", 0.125, 0.125, 0.1292], ["Ge", 0.375, 0.375, 0.1292], ["Ge", 0.125, 0.625, 0.1292], ["Ge", 0.375, 0.875, 0.1292], ["Ge", 0.625, 0.125, 0.1292], ["Ge", 0.875, 0.375, 0.1292], ["Ge", 0.625, 0.625, 0.1292], ["Ge", 0.875, 0.875, 0.1292], ["Ge", 0.9977, 0.0027, 0.0839], ["Ge", 0.2426, 0.2591, 0.0882], ["Ge", 0.0015, 0.5016, 0.0843], ["Ge", 0.2514, 0.7518, 0.0828], ["Ge", 0.5028, 0.9969, 0.0841], ["Ge", 0.7509, 0.2527, 0.0828], ["Ge", 0.4999, 0.5061, 0.0858], ["Ge", 0.7479, 0.7545, 0.0853], ["Ge", 0.1276, 0.3797, 0.0405], ["Ge", 0.3726, 0.1379, 0.0494], ["Ge", 0.1268, 0.8827, 0.0395], ["Ge", 0.3871, 0.6323, 0.0394], ["Ge", 0.6284, 0.3897, 0.0416], ["Ge", 0.8749, 0.1279, 0.0376], ["Ge", 0.6239, 0.8683, 0.0378], ["Ge", 0.8851, 0.6393, 0.0431], ["Ge", 0.0196, 0.2428, 0.9947], ["Ge", 0.2293, 0.0462, 0.0049], ["Ge", 0.9843, 0.7782, 0.9952], ["Ge", 0.2822, 0.4787, 0.9995], ["Ge", 0.4805, 0.2733, 0.006], ["Ge", 0.7675, 0.9809, 0.9938], ["Ge", 0.5292, 0.7199, 0.9842], ["Ge", 0.7522, 0.5306, 0.9988], ["O", 0.0706, 0.0032, 0.4828], ["O", 0.9527, 0.317, 0.8583], ["Ta", 0.2931, 0.9026, 0.7616], ["Ta", 0.0545, 0.0595, 0.7018], ["O", 0.2237, 0.5226, 0.5341], ["O", 0.0616, 0.9945, 0.6449], ["O", 0.5357, 0.0515, 0.4635], ["O", 0.476, 0.276, 0.6326], ["Ta", 0.6259, 0.6204, 0.5111], ["O", 0.5059, 0.2755, 0.8971], ["O", 0.354, 0.0729, 0.7561], ["O", 0.532, 0.4236, 0.8272], ["O", 0.7237, 0.0395, 0.947], ["O", 0.1874, 0.6689, 0.8826], ["O", 0.8734, 0.3832, 0.455], ["O", 0.951, 0.7668, 0.7495], ["O", 0.6312, 0.8831, 0.8353], ["O", 0.7097, 0.2118, 0.477], ["O", 0.5254, 0.8464, 0.9531], ["O", 0.8617, 0.3059, 0.7773], ["Ta", 0.6987, 0.0284, 0.8163], ["O", 0.7325, 0.9191, 0.7658], ["Ta", 0.8294, 0.8545, 0.7283], ["O", 0.6105, 0.6726, 0.8734], ["Ta", 0.4162, 0.3617, 0.8625], ["O", 0.3753, 0.8549, 0.7113], ["O", 0.5538, 0.5837, 0.7222], ["O", 0.3652, 0.401, 0.5772], ["O", 0.2758, 0.9908, 0.886], ["O", 0.7479, 0.9459, 0.4788], ["O", 0.14, 0.3698, 0.6134], ["O", 0.3288, 0.012, 0.9663], ["O", 0.8124, 0.493, 0.9499], ["O", 0.1812, 0.9409, 0.8052], ["O", 0.3917, 0.5209, 0.8807], ["O", 0.7643, 0.481, 0.8775], ["O", 0.9175, 0.8445, 0.4391], ["O", 0.9135, 0.2594, 0.6166], ["O", 0.1986, 0.7512, 0.7632], ["O", 0.4045, 0.7839, 0.8787], ["O", 0.9858, 0.7753, 0.6214], ["O", 0.9907, 0.509, 0.6486], ["O", 0.0995, 0.2081, 0.6764], ["O", 0.7686, 0.5202, 0.6985], ["Ta", 0.4561, 0.1967, 0.7685], ["Ta", 0.0124, 0.3321, 0.6526], ["O", 0.526, 0.5444, 0.4741], ["O", 0.5246, 0.7389, 0.656], ["Ta", 0.0664, 0.6685, 0.7827], ["O", 0.127, 0.138, 0.9784], ["O", 0.5597, 0.1934, 0.9704], ["Ta", 0.6176, 0.1422, 0.9189], ["O", 0.9023, 0.9809, 0.7017], ["O", 0.4292, 0.8669, 0.5943], ["Ta", 0.3218, 0.6322, 0.918], ["Ta", 0.6451, 0.6172, 0.6773], ["O", 0.7113, 0.4806, 0.7732], ["Ta", 0.3889, 0.9149, 0.926], ["O", 0.0956, 0.3174, 0.7999], ["O", 0.7644, 0.629, 0.6247], ["Ta", 0.4581, 0.8777, 0.5416], ["O", 0.3917, 0.2442, 0.8181], ["Ta", 0.5529, 0.1588, 0.6588], ["O", 0.6804, 0.1087, 0.8638], ["O", 0.4144, 0.861, 0.797], ["O", 0.9765, 0.3115, 0.9488], ["O", 0.2501, 0.8379, 0.6369], ["Ta", 0.1032, 0.4168, 0.8461], ["Ta", 0.6635, 0.0659, 0.5011], ["O", 0.0231, 0.1316, 0.7535], ["Ta", 0.9215, 0.6234, 0.6165], ["O", 0.0021, 0.718, 0.8299], ["O", 0.8477, 0.7066, 0.8962], ["Ta", 0.9194, 0.46, 0.5199], ["O", 0.0613, 0.3712, 0.5308], ["O", 0.138, 0.7626, 0.5606], ["Ta", 0.2033, 0.3665, 0.5621], ["Ta", 0.1954, 0.0677, 0.5163], ["O", 0.7652, 0.0999, 0.55], ["Ta", 0.8712, 0.3695, 0.9074], ["O", 0.5945, 0.124, 0.7867], ["O", 0.6767, 0.6505, 0.969], ["O", 0.0446, 0.8705, 0.8849], ["O", 0.0632, 0.119, 0.847], ["O", 0.4829, 0.0083, 0.6534], ["O", 0.9726, 0.54, 0.7562], ["Ta", 0.5116, 0.7687, 0.8364], ["O", 0.2382, 0.3569, 0.8688], ["O", 1.0, 0.55, 0.4783], ["Ta", 0.2174, 0.6799, 0.5214], ["O", 0.3816, 0.8687, 0.4419], ["O", 0.5643, 0.5041, 0.6421], ["Ta", 0.1384, 0.9788, 0.8577], ["O", 0.5042, 0.0274, 0.9057], ["O", 0.5887, 0.7764, 0.5309], ["O", 0.1455, 0.5411, 0.8108], ["O", 0.3243, 0.9697, 0.5171], ["O", 0.3679, 0.7333, 0.5242], ["O", 0.4644, 0.3656, 0.7531], ["O", 0.3769, 0.3651, 0.9806], ["Ta", 0.972, 0.2009, 0.8028], ["O", 0.2276, 0.2074, 0.5485], ["O", 0.8777, 0.8793, 0.9769], ["O", 0.8443, 0.3237, 0.5424], ["O", 0.9518, 0.5666, 0.5644], ["O", 0.755, 0.2641, 0.9146], ["O", 0.4651, 0.6167, 0.949], ["O", 0.8557, 0.0748, 0.8106], ["Ta", 0.7735, 0.2299, 0.5826], ["O", 0.5006, 0.642, 0.7993], ["Ta", 0.1154, 0.8836, 0.6083], ["O", 0.7641, 0.5341, 0.5184], ["O", 0.5544, 0.5445, 0.5584], ["O", 0.0301, 0.7091, 0.9498], ["Ta", 0.0274, 0.6973, 0.8924], ["O", 0.7374, 0.762, 0.6943], ["Ta", 0.8521, 0.4404, 0.7423], ["O", 0.7014, 0.1664, 0.6344], ["O", 0.5516, 0.0174, 0.5412], ["O", 0.1289, 0.9945, 0.5653], ["O", 0.6342, 0.3178, 0.5748], ["Ta", 0.7243, 0.6126, 0.9076], ["O", 0.3759, 0.3672, 0.4487], ["O", 0.545, 0.1887, 0.7128], ["Ta", 0.5189, 0.4227, 0.5957], ["O", 0.0097, 0.5179, 0.8847], ["O", 0.7127, 0.7031, 0.4686], ["O", 0.1706, 0.9654, 0.7195], ["Ta", 0.4139, 0.8556, 0.6564], ["O", 0.9183, 0.3445, 0.6994], ["O", 0.1901, 0.7165, 0.4661], ["O", 0.2963, 0.783, 0.9452], ["O", 0.2316, 0.1698, 0.4701], ["Ta", 0.5493, 0.4961, 0.7752], ["O", 0.2309, 0.5344, 0.9524]]}, "structure_after_r2scan": {"lattice_angstrom": [[11.361, 0.0, 0.0], [0.0, 11.361, 0.0], [0.0, 0.0, 32.974]], "sites_fractional": [["Ge", 0.996, 0.9689, 0.4343], ["Ge", 0.2664, 0.2547, 0.43], ["Ge", 0.9759, 0.497, 0.4336], ["Ge", 0.2734, 0.767, 0.4241], ["Ge", 0.4693, 0.9775, 0.4222], ["Ge", 0.7752, 0.2658, 0.4344], ["Ge", 0.4681, 0.4656, 0.4266], ["Ge", 0.7623, 0.7973, 0.4374], ["Ge", 0.1205, 0.3761, 0.3931], ["Ge", 0.3664, 0.1236, 0.3832], ["Ge", 0.1293, 0.8766, 0.3853], ["Ge", 0.3745, 0.6171, 0.3852], ["Ge", 0.6303, 0.3707, 0.39], ["Ge", 0.8836, 0.1204, 0.3929], ["Ge", 0.6262, 0.8765, 0.3865], ["Ge", 0.8588, 0.6367, 0.3916], ["Ge", 0.0015, 0.2489, 0.3468], ["Ge", 0.2461, 0.0001, 0.3414], ["Ge", 0.9976, 0.7444, 0.3458], ["Ge", 0.2428, 0.4956, 0.3447], ["Ge", 0.5033, 0.2481, 0.3448], ["Ge", 0.7526, 0.0044, 0.3456], ["Ge", 0.5029, 0.7465, 0.3444], ["Ge", 0.7516, 0.5018, 0.3457], ["Ge", 0.125, 0.125, 0.3015], ["Ge", 0.375, 0.375, 0.3015], ["Ge", 0.125, 0.625, 0.3015], ["Ge", 0.375, 0.875, 0.3015], ["Ge", 0.625, 0.125, 0.3015], ["Ge", 0.875, 0.375, 0.3015], ["Ge", 0.625, 0.625, 0.3015], ["Ge", 0.875, 0.875, 0.3015], ["Ge", 0.0, 0.0, 0.2584], ["Ge", 0.25, 0.25, 0.2584], ["Ge", 0.0, 0.5, 0.2584], ["Ge", 0.25, 0.75, 0.2584], ["Ge", 0.5, 0.0, 0.2584], ["Ge", 0.75, 0.25, 0.2584], ["Ge", 0.5, 0.5, 0.2584], ["Ge", 0.75, 0.75, 0.2584], ["Ge", 0.125, 0.375, 0.2153], ["Ge", 0.375, 0.125, 0.2153], ["Ge", 0.125, 0.875, 0.2153], ["Ge", 0.375, 0.625, 0.2153], ["Ge", 0.625, 0.375, 0.2153], ["Ge", 0.875, 0.125, 0.2153], ["Ge", 0.625, 0.875, 0.2153], ["Ge", 0.875, 0.625, 0.2153], ["Ge", 0.0, 0.25, 0.1723], ["Ge", 0.25, 0.0, 0.1723], ["Ge", 0.0, 0.75, 0.1723], ["Ge", 0.25, 0.5, 0.1723], ["Ge", 0.5, 0.25, 0.1723], ["Ge", 0.75, 0.0, 0.1723], ["Ge", 0.5, 0.75, 0.1723], ["Ge", 0.75, 0.5, 0.1723], ["Ge", 0.125, 0.125, 0.1292], ["Ge", 0.375, 0.375, 0.1292], ["Ge", 0.125, 0.625, 0.1292], ["Ge", 0.375, 0.875, 0.1292], ["Ge", 0.625, 0.125, 0.1292], ["Ge", 0.875, 0.375, 0.1292], ["Ge", 0.625, 0.625, 0.1292], ["Ge", 0.875, 0.875, 0.1292], ["Ge", 0.9955, 0.0018, 0.0845], ["Ge", 0.2431, 0.2563, 0.0888], ["Ge", 0.0003, 0.5011, 0.0856], ["Ge", 0.2502, 0.7509, 0.0837], ["Ge", 0.503, 0.9945, 0.0851], ["Ge", 0.7501, 0.2511, 0.0843], ["Ge", 0.499, 0.5051, 0.0867], ["Ge", 0.746, 0.7546, 0.0859], ["Ge", 0.1202, 0.3737, 0.0422], ["Ge", 0.3695, 0.1299, 0.0501], ["Ge", 0.1212, 0.8767, 0.0403], ["Ge", 0.3804, 0.6263, 0.0404], ["Ge", 0.6241, 0.3835, 0.0432], ["Ge", 0.8671, 0.1228, 0.0386], ["Ge", 0.6148, 0.8603, 0.0382], ["Ge", 0.8793, 0.6333, 0.0443], ["Ge", 0.011, 0.2366, 0.9978], ["Ge", 0.2221, 0.0401, 0.0069], ["Ge", 0.9756, 0.7715, 0.9974], ["Ge", 0.2751, 0.4703, 0.0036], ["Ge", 0.4758, 0.2674, 0.0084], ["Ge", 0.7589, 0.9728, 0.9971], ["Ge", 0.5153, 0.7106, 0.986], ["Ge", 0.7433, 0.5245, 0.0019], ["O", 0.055, 0.0069, 0.4828], ["O", 0.9342, 0.3003, 0.8612], ["Ta", 0.268, 0.8767, 0.7603], ["Ta", 0.0286, 0.0349, 0.6988], ["O", 0.1961, 0.5082, 0.5365], ["O", 0.0398, 0.9685, 0.6434], ["O", 0.5268, 0.0718, 0.4604], ["O", 0.4505, 0.2546, 0.6329], ["Ta", 0.6129, 0.6004, 0.5089], ["O", 0.4887, 0.2579, 0.8972], ["O", 0.3299, 0.0459, 0.7578], ["O", 0.5058, 0.4008, 0.8261], ["O", 0.7074, 0.0258, 0.95], ["O", 0.1694, 0.6481, 0.8859], ["O", 0.8801, 0.3758, 0.4574], ["O", 0.9161, 0.7546, 0.7546], ["O", 0.6028, 0.8712, 0.8345], ["O", 0.7217, 0.1995, 0.479], ["O", 0.5084, 0.8356, 0.9544], ["O", 0.8417, 0.2895, 0.7799], ["Ta", 0.6737, 0.0159, 0.8163], ["O", 0.7021, 0.9091, 0.7649], ["Ta", 0.799, 0.8378, 0.7289], ["O", 0.5962, 0.6624, 0.8732], ["Ta", 0.3959, 0.3417, 0.8631], ["O", 0.3406, 0.8288, 0.7087], ["O", 0.5259, 0.5606, 0.7207], ["O", 0.3408, 0.3925, 0.5796], ["O", 0.2555, 0.9738, 0.8867], ["O", 0.7269, 0.9324, 0.473], ["O", 0.112, 0.3516, 0.6136], ["O", 0.3131, 0.9993, 0.9666], ["O", 0.7922, 0.4784, 0.953], ["O", 0.1609, 0.9159, 0.8059], ["O", 0.3747, 0.5002, 0.8828], ["O", 0.7427, 0.4662, 0.8815], ["O", 0.9139, 0.8388, 0.4437], ["O", 0.8841, 0.2333, 0.6215], ["O", 0.1678, 0.7285, 0.7627], ["O", 0.3865, 0.7672, 0.879], ["O", 0.9672, 0.7492, 0.6225], ["O", 0.9626, 0.4877, 0.6505], ["O", 0.077, 0.1862, 0.6766], ["O", 0.7395, 0.4951, 0.6983], ["Ta", 0.4257, 0.1767, 0.7691], ["Ta", 0.9885, 0.3108, 0.6535], ["O", 0.5068, 0.5392, 0.4725], ["O", 0.4982, 0.718, 0.655], ["Ta", 0.0349, 0.6511, 0.784], ["O", 0.1198, 0.1335, 0.9817], ["O", 0.5477, 0.187, 0.9711], ["Ta", 0.6043, 0.128, 0.9206], ["O", 0.8753, 0.9602, 0.7009], ["O", 0.4114, 0.8602, 0.5928], ["Ta", 0.3105, 0.6174, 0.9196], ["Ta", 0.6209, 0.5961, 0.6761], ["O", 0.6786, 0.4487, 0.7714], ["Ta", 0.3721, 0.902, 0.9263], ["O", 0.0761, 0.2951, 0.8017], ["O", 0.7418, 0.6122, 0.6263], ["Ta", 0.4311, 0.8542, 0.539], ["O", 0.3634, 0.2215, 0.8193], ["Ta", 0.524, 0.1378, 0.6601], ["O", 0.6628, 0.0903, 0.8653], ["O", 0.3881, 0.8309, 0.7953], ["O", 0.961, 0.302, 0.9519], ["O", 0.226, 0.8099, 0.6316], ["Ta", 0.0801, 0.3976, 0.8476], ["Ta", 0.6534, 0.0513, 0.4977], ["O", 0.9972, 0.111, 0.7519], ["Ta", 0.8987, 0.6008, 0.6167], ["O", 0.9789, 0.698, 0.8328], ["O", 0.8293, 0.6876, 0.9014], ["Ta", 0.9015, 0.4333, 0.5197], ["O", 0.0443, 0.341, 0.5288], ["O", 0.0879, 0.7468, 0.5548], ["Ta", 0.1802, 0.3516, 0.5627], ["Ta", 0.1819, 0.0624, 0.5162], ["O", 0.747, 0.0779, 0.5507], ["Ta", 0.8553, 0.3567, 0.91], ["O", 0.5677, 0.1152, 0.7891], ["O", 0.6643, 0.6422, 0.9733], ["O", 0.0274, 0.852, 0.8863], ["O", 0.0395, 0.0971, 0.8465], ["O", 0.4514, 0.9877, 0.6566], ["O", 0.9386, 0.5251, 0.7575], ["Ta", 0.4917, 0.7492, 0.8364], ["O", 0.2162, 0.3413, 0.8702], ["O", 0.0043, 0.5449, 0.4851], ["Ta", 0.1712, 0.659, 0.5173], ["O", 0.3873, 0.8588, 0.4468], ["O", 0.5431, 0.4817, 0.6405], ["Ta", 0.119, 0.9597, 0.8577], ["O", 0.488, 0.0147, 0.9079], ["O", 0.5526, 0.7407, 0.5333], ["O", 0.1147, 0.5222, 0.8113], ["O", 0.3075, 0.9628, 0.5158], ["O", 0.3167, 0.7244, 0.5272], ["O", 0.4253, 0.3464, 0.754], ["O", 0.3713, 0.3598, 0.9845], ["Ta", 0.9533, 0.1785, 0.8009], ["O", 0.2176, 0.1934, 0.5522], ["O", 0.8724, 0.876, 0.9799], ["O", 0.8274, 0.3109, 0.5499], ["O", 0.9274, 0.5392, 0.5651], ["O", 0.7405, 0.2484, 0.9168], ["O", 0.4599, 0.6069, 0.9479], ["O", 0.8317, 0.0576, 0.8104], ["Ta", 0.7477, 0.2033, 0.5847], ["O", 0.4827, 0.6197, 0.8], ["Ta", 0.0916, 0.8605, 0.6042], ["O", 0.7502, 0.5063, 0.5128], ["O", 0.5487, 0.5099, 0.5561], ["O", 0.017, 0.698, 0.9521], ["Ta", 0.0097, 0.68, 0.8947], ["O", 0.7073, 0.7387, 0.697], ["Ta", 0.8255, 0.4183, 0.7424], ["O", 0.6734, 0.1406, 0.6362], ["O", 0.5399, 0.9815, 0.5335], ["O", 0.1157, 0.9788, 0.5648], ["O", 0.6059, 0.2822, 0.5745], ["Ta", 0.7012, 0.5985, 0.9106], ["O", 0.3708, 0.3604, 0.4482], ["O", 0.516, 0.1717, 0.714], ["Ta", 0.4978, 0.3996, 0.5942], ["O", 0.9887, 0.5002, 0.8876], ["O", 0.7007, 0.6973, 0.4723], ["O", 0.1423, 0.9451, 0.7201], ["Ta", 0.3869, 0.8337, 0.6537], ["O", 0.8979, 0.3222, 0.7017], ["O", 0.1794, 0.7006, 0.4612], ["O", 0.2839, 0.7676, 0.9471], ["O", 0.2268, 0.1689, 0.4724], ["Ta", 0.5187, 0.4744, 0.7733], ["O", 0.2238, 0.5244, 0.9562]]}, "definitions": "The barrier for holes is the channel's valence edge less the insulator's, and that for electrons is the insulator's conduction edge less the channel's. By our own rule, the glass's valence edge passes over one filled level for every 20 anions, which in oxides usually puts it 0.2 to 0.7 eV under the highest, and with nitrogen can put it further. Its conduction edge passes over up to as many empty levels that are spread over fewer than ten atoms.", "run_times": ["r²SCAN and HSE06 on the channel's crystal in our DFT code (8 atoms): 44 s on 16 vCPUs (Intel Xeon).", "melt, quench and vibrations of the glass with PET-MAD, 6 runs (98 atoms): 900 to 1,981 s each on 4 vCPUs (AMD EPYC, Intel Xeon).", "r²SCAN relaxation of the glass in our DFT code, 6 runs (98 atoms): 135 to 507 s each on 16 vCPUs (AMD EPYC, Intel Xeon).", "levels of the glass in our DFT code, once with HSE06 and twice with dielectric-dependent PBE0, 6 runs (98 atoms): 205 to 414 s each on 16 vCPUs (AMD EPYC).", "melt and quench of the insulator on the channel with PET-MAD, 10 runs (223 atoms): 546 to 2,212 s each on 16 vCPUs (AMD EPYC, Intel Xeon).", "r²SCAN relaxation of the stack in our DFT code, 10 runs (223 atoms): 285 to 540 s each on 16 vCPUs (AMD EPYC, Intel Xeon)."]}